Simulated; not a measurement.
{"formula": "Au5Zn5Ga2", "space_group": "P-1", "property": "orbital make-up of the electronic states", "method": {"name": "r²SCAN, with Löwdin's projections of the states", "program": "our DFT code", "known_error": "In our tests on 61 crystals, our DFT code and VASP agreed within 0.05 eV on a centre and 1 point on a share nine times in ten, but another choice of orbitals often changes a share by 10 to 60% of itself, and typically moves a centre by 0.1 eV, or by 0.3 for an early metal's d and 0.7 for a metal's p."}, "notes": ["Our DFT code projects the states on free atoms' orbitals, made orthogonal by Löwdin's method, and our own script averages over energy, so counts and shares are approximate.", "A shell's centre is the mean energy of the middle 80% of its filled states, over all its element's atoms, and its marks are the means around their 10% and 90% points. Its count includes its share of the bonds, so a formally empty shell has one too.", "In our tests against measurement (in arXiv:1505.05245 and arXiv:2007.11150), r²SCAN put the d states of Zn and Cd 1.6 to 3.2 eV too high.", "Energies are from the Fermi level, and states are counted down to −12 eV, or −17 for Zn 3d, Ga 4s and Ga 4p. A shell may have gaps between its marks, so its centre is a mean and needn't be a level. Weight in a distant band can pull a mark far out, and the centre too.", "Densities of states are of both spins, and are converged to about 5%, except beside narrow peaks and in dips. Those at the Fermi level are averaged over about 0.1 eV, so beside a steep edge they take in its tail.", "These states are calculated without spin–orbit coupling, which would split Au 5d."], "caution": "Some of these results are doubtful; see the notes after them.", "values": {"filled_shells": {"Au 5d": {"electrons_per_atom": 9.7, "centre_eV": -5.16, "lower_mark_eV": -7.0, "upper_mark_eV": -3.7}, "Zn 3d": {"electrons_per_atom": 10.0, "centre_eV": -7.76, "lower_mark_eV": -8.2, "upper_mark_eV": -6.8}, "Ga 4s": {"electrons_per_atom": 1.5, "centre_eV": -6.66, "lower_mark_eV": -9.6, "upper_mark_eV": -1.4}, "Ga 4p": {"electrons_per_atom": 2.8, "centre_eV": -3.74, "lower_mark_eV": -7.7, "upper_mark_eV": -0.6}}, "states_at_the_fermi_level_per_eV_per_atom": 0.28, "mean_states_per_eV_per_atom_in_ranges_from_the_fermi_level": {"−1.5 to 0 eV": 0.3, "−0.3 to 0 eV": 0.3, "0 to 0.3 eV": 0.27, "0 to 1.5 eV": 0.27}, "shares_at_the_fermi_level_percent": {"Ga 4p": 26, "Au 5d": 11, "Ga 4s": 6, "Zn 3d": 1, "the rest": 57}, "states_at_the_fermi_level_per_eV_per_atom_of_its_element": {"Au 5d": 0.07, "Zn 3d": 0.006, "Ga 4s": 0.094, "Ga 4p": 0.44}}, "structure": {"cell": {"a": 4.023, "b": 4.454, "c": 12.649, "alpha": 89.36, "beta": 97.45, "gamma": 115.11}, "sites": [["Au", "1a", 0, 0, 0], ["Au", "2i", 0.1367, 0.3562, 0.4253], ["Au", "2i", 0.4412, 0.8096, 0.1644], ["Zn", "1f", 0.5, 0, 0.5], ["Zn", "2i", 0.2278, 0.2802, 0.6487], ["Zn", "2i", 0.2832, 0.5945, 0.9209], ["Ga", "2i", 0.1517, 0.2057, 0.2278]], "relaxed_in": "r²SCAN", "starting_structure": "a calculated one from the Alexandria database"}, "ground_state": {"method": "r²SCAN", "program": "our DFT code", "energy_above_hull_meV_per_atom": 71, "magnetic_order": "none"}, "notes_on_the_results": {"notes": ["Within 1.5 eV of the Fermi level the density of states, per eV and atom and averaged over about 0.1 eV, is highest (0.32) at −0.30 eV. Within 1.5 eV of the Fermi level it is lowest (0.25) at +1.00 eV.", "The rest of the states lies in shells that aren't named, such as most elements' outer s, or in no orbital, as between the atoms. At the Fermi level it is so large that the named shells are a poor description. Most metals' empty p shells aren't projected on, so their neighbours' counts and shares take in part of that weight."]}, "run_times": {"this_property": ["Our DFT code, r²SCAN single point with density of states (12 atoms, 270 k-points, 1,728-point k-mesh for the density of states): 69 s on 16 vCPUs (AMD EPYC)."]}}